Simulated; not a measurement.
{"formula": "LaPd2Bi2", "space_group": "P4/nmm", "property": "relaxed structure and formation energy", "method": {"name": "r²SCAN+rVV10", "program": "dft"}, "notes": ["The hull is built from a list of measured and predicted phases of these elements, in the same method. Most of those were relaxed by a learned potential and then loosely by DFT, which in a few left the potential's cell as it was.", "In our tests the cohesive energies of 22 transition metals missed by 0.4 eV per atom on average, and a compound carries its elements' errors in proportion.", "Without spin–orbit coupling, which lowers free atoms of Tl, Pb, Bi and Po, the cohesive energy is too high.", "The states at the Fermi level are averaged over about 0.1 eV.", "A label such as Pd1 counts that element's sites, in the structure's order.", "The formation energy is relative to double hcp La, fcc Pd (ferromagnetic in r²SCAN+rVV10, unlike the real metal; the moments lower that metal by about 10 meV per Pd atom) and rhombohedral Bi."], "structure": {"origin_choice": 2, "cell": {"a": 4.786, "c": 10.7}, "sites": [["La", "2c", 0.25, 0.25, 0.232], ["Pd", "2a", 0.75, 0.25, 0], ["Pd", "2c", 0.25, 0.25, 0.627], ["Bi", "2b", 0.75, 0.25, 0.5], ["Bi", "2c", 0.25, 0.25, 0.8737]], "relaxed_in": "r²SCAN+rVV10", "before_relaxation": {"source": "a calculated one from the Open Quantum Materials Database", "space_group": "P4/nmm", "origin_choice": 2, "cell": {"a": 4.806, "c": 10.856}, "sites": [["La", "2c", 0.25, 0.25, 0.2349], ["Pd", "2a", 0.75, 0.25, 0], ["Pd", "2c", 0.25, 0.25, 0.6302], ["Bi", "2b", 0.75, 0.25, 0.5], ["Bi", "2c", 0.25, 0.25, 0.8743]]}}, "values": {"formation_energy_eV_per_atom": -0.715, "energy_above_hull_meV_per_atom": 64, "cohesive_energy_eV_per_atom": 4.36, "band_gap_eV": 0.0, "states_at_fermi_level_per_eV_per_atom": 0.42, "unenhanced_sommerfeld_coefficient_mJ_per_K2_per_mol_of_atoms": 0.99, "density_g_per_cm3": 10.43, "volume_Å3_per_atom": 24.51, "magnetic_order": "none", "formation_energy_with_spin_orbit_eV_per_atom": -0.67, "band_gap_with_spin_orbit_eV": 0.0, "states_at_fermi_level_with_spin_orbit_per_eV_per_atom": 0.42, "dimensions_of_bonding": 3, "is_polar": false, "nearest_neighbours_Å": {"Pd–Bi": 2.64, "La–Pd": 3.45}, "neighbours": {"La": "8 Pd (4 at 3.45 and 4 at 3.71 Å) and 9 Bi (4 at 3.57, 4 at 3.73 and 1 at 3.83 Å)", "Pd1": "4 Bi at 2.75 Å, 4 Pd at 3.38 Å and 4 La at 3.45 Å", "Pd2": "5 Bi (1 at 2.64 and 4 at 2.75 Å) and 4 La at 3.71 Å", "Bi1": "4 Pd at 2.75 Å, 4 Bi at 3.38 Å and 4 La at 3.73 Å [distorted cuboctahedron]", "Bi2": "5 Pd (1 at 2.64 and 4 at 2.75 Å) and 4 La at 3.57 Å [1 more La at 3.83 Å]"}, "lowest_mixture_of_other_formulas": [{"formula": "LaPdBi", "space_group": "F-43m", "share_of_atoms": 0.6, "formation_energy_eV_per_atom": -1.094, "structure_is_from": "the Materials Project"}, {"formula": "PdBi", "space_group": "P6_3/mmc", "share_of_atoms": 0.4, "formation_energy_eV_per_atom": -0.306, "structure_is_from": "the Materials Project"}], "energy_above_that_mixture_meV_per_atom": 64}, "notes_on_the_results": {"notes": ["DFT reaches this structure both by itself and after a learned potential has taken the relaxation's first steps. No distortion of lower symmetry was looked for, except any that an order of spins or orbitals brings, so the crystal may be unstable against one.", "The values with spin–orbit coupling rest on a further run, with no atom moved. All the others leave it out. In our tests on four compounds of Pb, formation energies lay 0.12 eV per atom below measured enthalpies on average without the coupling, and 0.03 below with it. The coupling's change in the states at the Fermi level is only rough, above all near a band's edge, since its tetrahedra aren't corrected for the bands' curvature.", "Learned potentials relaxed some other structures of this formula and put them higher, and DFT didn't calculate them. The nearest is in space group I4/mmm, and is estimated to lie about 100 meV per atom higher.", "The relaxed crystal is itself among the listed phases, one built by analogy with a form of LaPd₂Sb₂.", "No lower state came from starting with parallel or opposed spins."], "on_the_method": {"known_error": "On compounds with a large volume per atom in our tests, it missed measured formation enthalpies by 0.06 eV per atom and volumes by 1.7% on average. Its competing phases and elements may have used any of our builds. Put on one zero, their energies agreed within 0.13 meV per atom in nine of ten, but about one magnetic run in fifty ended in another state."}}, "run_times": {"relaxation_and_ground_state": ["The learned potential PET-MAD, first guess at the structure, which DFT may not use (10 atoms): 10 s on 4 vCPUs (AMD EPYC).", "r²SCAN+rVV10 single point, 8 runs (10 atoms): from 9 s (75 k-points, spin-polarised) to 31 s (128 k-points, spin-polarised, light settings) on 4 vCPUs, summing to 2.2 min.", "r²SCAN+rVV10 single point, 4 runs (20 atoms, 64 k-points, spin-polarised, light settings): 10 to 19 s each on 16 vCPUs, summing to 56 s.", "r²SCAN+rVV10 relaxation (10 atoms, 144 k-points, 6 steps): 17 s on 16 vCPUs (Intel Xeon).", "r²SCAN+rVV10 relaxation (10 atoms, 64 k-points, 4 steps): 9 s on 4 vCPUs (AMD EPYC).", "r²SCAN+rVV10 single point with band energies (10 atoms, 192 k-points, bands at 93 k-points): 11 s on 16 vCPUs (Intel Xeon).", "r²SCAN+rVV10 single point with density of states (10 atoms, 72 k-points, 576-point k-mesh for the density of states): 10 s on 16 vCPUs (Intel Xeon).", "r²SCAN+rVV10+SOC single point with density of states (10 atoms, 72 k-points, 576-point k-mesh for the density of states): 18 s on 16 vCPUs (AMD EPYC).", "Together these used 40 vCPU-minutes."]}}